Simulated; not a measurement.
{"film": "amorphous Ga–Zn oxide (Ga:Zn = 1:1)", "defect": "one F in place of an O", "series": "F atoms in place of O in amorphous Ga–Zn oxide (Ga:Zn = 1:1), from site to site", "method": "Plane-wave PAW DFT in our DFT code, at the one k-point (¼, ¼, ¼) and at the film's own fixed lattice. r²SCAN found the structures, with the middle of a smooth cutoff at 330 eV in the searches and then at 540 eV. HSE06, DD-PBE0 and HISS are single points at those structures, at 510 eV. DD-PBE0 has 1/ε∞ = 0.306 of exact exchange, by the film's calculated ε∞, and HISS is a double range-separated hybrid. An even number of electrons was relaxed without spin, and then tested for a lower magnetic state in r²SCAN, but not in the hybrids. \"HSE06, relaxed\" is no single point, but has each structure converged again in HSE06. At each charge DFT relaxed starting structures about the site. Where a first round of those gave a form of the wanted sort, with an even number of electrons, a learned potential proposed more. The lowest form of that sort was taken, which needn't be the lowest in the cell. Where hops were searched, it then settled, step by step, into any lower minimum that it reaches with its charge kept, either over less than 0.2 eV or, if that minimum is no hop away, by a way no higher than its lowest hop. The film wasn't annealed about it. At +1 it's the ion F⁻ at the chosen O's site, or within 2.5 Å of it. At −1, r²SCAN searched for a form that traps two further electrons on metals, of which one lies within 4.2 Å of that site or of the ion. Where there is none, or the level (+1/−1) lies over the conduction edge, it's a shallow donor as far as this search shows, and any such trap is at most metastable. Its starts had the ion at or beside its site, so that form and level are for an ion that has had no time to diffuse away. Parting into a neutral vacancy and a distant ion is often lower, and is estimated apart, where both were calculated. That adds the vacancy's formation energy to that of the added ion that is its cell's lowest in r²SCAN, with no interaction or barrier. Charge 0 wasn't searched, since all three traps of one electron that we tested gave it to the band in a larger cell. A formation energy has the Fermi level at the same method's conduction edge, counts F from ½F₂ and O from ½O₂ at rest, and has Kumagai and Oba's correction for a charge's images. A level (q/q′) is the Fermi level at which those charges' lowest forms tie. Unless they say otherwise, levels are counted from the same method's conduction edge in the perfect cell, with its atoms at rest, so a positive one is in the band. The valence edge is that cell's highest filled level, and a level under it means that the holes would rather be in the band. Two charges' forms may lie at different places, and what is calculated from both then includes the energy of that move. The edges are from a 2×2×2 mesh through Γ. Electrons that spread over more than a quarter of the atoms are the band's, and give no value. Atoms' charges and spins, lengths and harmonic wavenumbers are r²SCAN's, the last with all but the defect's own atoms held. A free energy adds the ideal gases, those atoms' modes and an O₂'s spin states, less the chosen O's three modes for each O of the film that those atoms include or replace, and no other change in the film's vibrations or edges. To see whether the glass itself had relaxed, each of r²SCAN's forms was undone and relaxed, which can miss a gain. A form one hop away wasn't, and may include one. It's the end of a hop that was recorded, and others may end lower. In, Ga and Zn count as bonded to O, F or N within 2.65, 2.35 and 2.5 Å, and to Cl within 0.35 more. Two anions are bonded within 2.1 Å, or 2.3 with Cl. A metal's count of O leaves out an added O₂. Its bond to O is broken or made if it passes that length by 0.15 Å on both sides. Coordinates are in Å from the middle of the defect's anions, or from the O that has most of a lone hole, as are a form's distances to the chosen site and to other forms. The film's change leaves out any atom that is added or taken out, with its bonds.", "film's_making": "The film is modelled by 8 cubic, periodic and stoichiometric cells of 162 atoms, with no surface and no hydrogen of their own. A learned potential cooled each from a melt, at 10 K/ps from 1,900 to 700 K, at no pressure. r²SCAN relaxed the cells to zero pressure, though a cube keeps a shear stress of about 1 GPa, and aged them: it put a vacancy (neutral, and +2) or a proton at each O, or a hydride beside each metal atom, relaxed, undid that and relaxed again, and kept any form that was over 0.04 eV lower with no O–O or metal–metal bond. A wider search can still find lower ones. A sputtered or ALD film isn't made so, and its structure may differ.", "known_errors": "At 30 sites of ten such defects in three compositions, r²SCAN's search was repeated with up to twice the starts and other random shakes. Of their 55 forms, 51 kept their energy within 0.05 eV. The other four differed by 0.3 to 0.5 eV (20 to 35% of r²SCAN's mean gap), two each way, so a search can miss a lower form. The two that fell were among the five traps beside F or Cl, so the level (+1/−1) may well be too high, there by 0.15 eV. In cells four times as large, relaxed again in r²SCAN at the lower cutoff and with no new search, 55 formation energies moved by 0.13 eV, and 39 levels by 0.12 (root mean squares; both about 9% of that gap). Those of charged added O, of two holes and of two trapped electrons moved by up to 0.5. At the same structures, 16 r²SCAN levels differed in VASP by 0.04 eV, and 47 formation energies by 0.08 (root mean squares; 3 and 6% of that gap). From each method's conduction edge, 27 two-electron levels of added O, and of N, F or Cl in an O's place, lay on average 0.60 eV higher in r²SCAN than in the RPA with G₀W₀'s edge, and 0.42 higher in HSE06 (20 and 14% of G₀W₀'s gap). DD-PBE0's and HISS's differed from the RPA's by 2 and 4% of it (root mean squares).", "lab_check": "No energy or level of this defect in an amorphous film was compared with a measurement, so those and their trends with composition are unchecked. In crystals, the enthalpies of making ZnF₂ and GaF₃ from their metals' oxides and F₂, with O₂ given off, were compared with measured ones, at 298 K and with r²SCAN's harmonic modes. HSE06's were 2.5% off (0.05 eV for each F; a root mean square), within our bar of 0.2 eV, r²SCAN's and DD-PBE0's 3%, and HISS's 6%. In crystalline In₂O₃ and ZnO, r²SCAN's search found no form that traps further electrons. That agrees with measured films of In₂O₃ and (Mg,Zn)O, in which F is a shallow donor, though most of their F gives no carrier. HSE06's gap of amorphous InGaZnO₄ is 21% under measured ones, and DD-PBE0's and HISS's are 8 to 9% over.", "cell": {"atoms": "Ga36 Zn36 O90", "side_Å": 12.69, "film's_density_g/cm³": 5.17}, "site": "cell 7, site 116 (Ga2Zn), an O that was chosen at random, apart from its cell's others", "that_O_in_the_perfect_film": {"its_metals_(and_how_many_O_each_has)": "Ga at 1.83 Å (5 O), Ga at 1.84 Å (4 O), Zn at 1.98 Å (4 O)", "Bader_charge_e": -1.32, "electron's_potential_energy_over_the_mean_at_O_eV": -0.26, "atoms_within_3.5_Å_of_it_xyz": "O 0.00 0.00 0.00; Ga 0.91 -0.05 1.59; Ga -1.34 1.22 -0.34; Zn 0.27 -1.27 -1.50; O -0.39 0.86 2.80; O 1.02 0.00 -2.78; O -1.48 1.45 -2.16; O -1.16 2.74 0.71; O -3.03 0.60 0.19; O 0.47 -1.56 2.63; O -1.57 -2.11 -1.71; O 2.13 1.27 2.03; O 2.79 -1.19 1.27; O 1.83 -2.45 -1.31"}, "cell's_gap_eV": {"r²SCAN": 1.85, "HSE06": 3.09, "DD-PBE0": 4.35, "HISS": 3.98, "HSE06, relaxed": 3.12}, "calculated_static_permittivity_in_the_correction": 10.8, "charges": [{"charge": "+1", "starting_structures": "26", "it_is": "a fluoride ion", "its_anions": [{"atom": "F", "its_metals_(and_how_many_O_each_has)": "Ga at 1.85 Å (4 O), Zn at 2.06 Å (3 O)", "Bader_charge_e": -0.78}], "from_the_chosen_site_Å": 0.17, "film's_change": {"furthest_move": "O by 1.56 Å", "move_over_0.5_Å": "7 O, 1 Ga and 1 Zn", "bonds_broken": "1 Ga–O and 3 Zn–O", "bonds_made": "3 Ga–O and 3 Zn–O"}, "atoms_within_3.5_Å_xyz": "F 0.00 0.00 0.00; Ga 0.89 0.02 1.62; Zn 0.09 -1.14 -1.71; Ga -1.93 1.99 -0.51; O -0.45 0.92 2.75; O 0.88 0.21 -2.82; O -0.73 2.81 0.62; O 0.35 -1.50 2.58; O 1.71 -2.20 -1.39; O 2.65 -1.09 1.23; O -1.69 -1.97 -1.84; O -3.14 0.69 0.02; O 2.07 1.36 2.09; O -1.68 1.69 -2.30", "its_own_atoms'_wavenumbers_cm⁻¹": [477, 236, 149], "formation_energy_eV": {"r²SCAN": 0.14, "HSE06": 0.49, "DD-PBE0": 0.99, "HISS": 0.89, "HSE06, relaxed": 0.51}, "of_which_the_images'_correction_in_r²SCAN_eV": 0.11, "to_add_for_a_free_energy_eV": {"against": "1 bar of F₂ and 0.2 bar of O₂"}}, {"charge": "−1", "starting_structures": "45, of which 14 shared their charge with a band, or had no bond to hold it", "it_is": "a fluoride ion, with two electrons trapped near it", "its_anions": [{"atom": "F", "its_metals_(and_how_many_O_each_has)": "Ga at 1.90 Å (3 O), Zn at 2.01 Å (3 O)", "Bader_charge_e": -0.8}], "trapped_electrons": {"of_the_highest_filled_level": "Ga with 3 O has 20% (and gains 0.71 e), Ga with 3 O has 17% (and gains 0.49 e)", "closest_of_those_metals": "Ga–Ga at 2.49 Å, against 3.22 in the perfect film"}, "from_the_chosen_site_Å": 1.52, "film's_change": {"furthest_move": "O by 0.65 Å", "move_over_0.5_Å": "1 O and 1 Ga", "bonds_made": "1 Zn–O"}, "atoms_within_3.5_Å_xyz": "F 0.00 0.00 0.00; Ga -0.87 0.84 1.47; Zn -0.96 -0.90 -1.52; O 0.63 -2.09 -1.34; Ga 1.84 -1.85 0.03; O 1.98 -0.86 1.52; O -0.39 0.52 -2.68; O 0.62 1.83 2.08; O -0.96 -0.77 2.58; Ga -2.69 1.76 0.03; Zn 2.36 0.95 2.16; O -1.42 -3.07 0.26", "its_own_atoms'_wavenumbers_cm⁻¹": [456, 285, 156], "trapped_electrons'_Kohn–Sham_level_from_the_conduction_edge_eV": {"r²SCAN": -1.32, "HSE06": -2.16, "DD-PBE0": -3.31, "HISS": -2.85, "HSE06, relaxed": -2.11}, "formation_energy_eV": {"r²SCAN": 0.97, "HSE06": 0.79, "DD-PBE0": 0.3, "HISS": 0.58, "HSE06, relaxed": 0.77}, "of_which_the_images'_correction_in_r²SCAN_eV": 0.11, "to_add_for_a_free_energy_eV": {"against": "1 bar of F₂ and 0.2 bar of O₂"}}], "between_the_charges'_forms_in_r²SCAN_Å": {"+1 and −1": 1.4}, "levels_from_the_conduction_edge_eV": {"(+1/−1)": {"r²SCAN": 0.42, "HSE06": 0.15, "DD-PBE0": -0.34, "HISS": -0.16, "HSE06, relaxed": 0.13}}, "stablest_of_these_charges_at_the_conduction_edge,_before_any_hop": {"r²SCAN": "+1", "HSE06": "+1", "DD-PBE0": "−1", "HISS": "−1", "HSE06, relaxed": "+1"}, "those_methods_agree_on_it": false, "formation_energy_of_this_site's_bare_vacancy,_before_any_settling_elsewhere,_by_charge_eV": {"+2": {"r²SCAN": 5.66, "HSE06": 6.18, "DD-PBE0": 7.33, "HISS": 7.35, "HSE06, relaxed": 6.2}, "0": {"r²SCAN": 4.32, "HSE06": 4.2, "DD-PBE0": 4.3, "HISS": 4.58, "HSE06, relaxed": 4.19}}, "energy_of_filling_it_from_½F₂,_with_electrons_at_the_conduction_edge_eV": {"from charge 0 to +1": {"r²SCAN": -4.18, "HSE06": -3.71, "DD-PBE0": -3.31, "HISS": -3.69, "HSE06, relaxed": -3.68}, "from charge +2 to +1": {"r²SCAN": -5.53, "HSE06": -5.69, "DD-PBE0": -6.35, "HISS": -6.46, "HSE06, relaxed": -5.69}}, "if_it_parts_into_that_vacancy_and_a_distant_ion": {"added_ions_compared_in_this_cell": 2, "formation_energy_of_the_lowest_at_−1_eV": {"r²SCAN": -3.78, "HSE06": -3.83, "DD-PBE0": -4.45, "HISS": -4.48, "HSE06, relaxed": -3.84}, "its_sum_with_the_neutral_vacancy's_eV": {"r²SCAN": 0.54, "HSE06": 0.36, "DD-PBE0": -0.15, "HISS": 0.1, "HSE06, relaxed": 0.35}, "that_sum_over_the_searched_form_at_−1_eV": {"r²SCAN": -0.43, "HSE06": -0.42, "DD-PBE0": -0.45, "HISS": -0.48, "HSE06, relaxed": -0.43}, "level_(+1/−1)_with_that_sum,_from_the_conduction_edge_eV": {"r²SCAN": 0.2, "HSE06": -0.06, "DD-PBE0": -0.57, "HISS": -0.4, "HSE06, relaxed": -0.08}}, "notes": ["At charge +1, this is the form into which it settled while its hops were searched, 0.07 eV under the first search's lowest in r²SCAN. ", "At charge +1, the film doesn't go back once the defect is undone, but in r²SCAN stays 0.33 eV over where it began.", "In r²SCAN, HSE06 and relaxed HSE06 it's a shallow donor here, unless the ion can leave its site behind, and this form at −1 is at most metastable."], "note_on_the_runs": "A run of rough relaxations has up to four, with the time of all and the steps of the longest.", "run_times": ["rough r²SCAN relaxations of a search, in our DFT code, 30 runs (162 atoms): 95 to 1,786 s each on 4 vCPUs (AMD EPYC, AMD EPYC 9755, Intel Xeon).", "relaxations with a learned potential, and not DFT (162 atoms): 4 s on one shared H100.", "r²SCAN relaxation and single point, in our DFT code, 4 runs (162 atoms): 184 to 231 s each on 8 vCPUs (AMD EPYC, AMD EPYC 9755).", "single points in HSE06, DD-PBE0, HISS, with the search for lower states, in our DFT code, 3 runs (162 atoms): 36 to 55 s each on one H100.", "HSE06 relaxation and single point, in our DFT code, 3 runs (162 atoms): 20 to 21 s each on one H100.", "r²SCAN force constants by finite differences, in our DFT code, 4 runs (162 atoms): 176 to 247 s each on 8 vCPUs (AMD EPYC, AMD EPYC 9755, Intel Xeon).", "the molecule F₂ in each method, with its modes, in our DFT code (2 atoms): 326 s on 8 vCPUs (Intel Xeon).", "the molecule O₂ in each method, in our DFT code (2 atoms): 79 s on one H200.", "rough r²SCAN relaxations of a search, in our DFT code (162 atoms): 8 s on one H200.", "r²SCAN relaxation and single point, in our DFT code (162 atoms): 11 s on one H200.", "single points in HSE06, DD-PBE0, HISS, with the search for lower states, in our DFT code (162 atoms): 34 s on one H200.", "HSE06 relaxation and single point, in our DFT code (162 atoms): 17 s on one H200.", "single points in r²SCAN, HSE06, DD-PBE0, HISS, with the search for lower states, in our DFT code (162 atoms): 113 s on one H200.", "single points in HSE06, with the search for lower states, in our DFT code (162 atoms): 30 s on one H200."]}